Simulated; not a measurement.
{"formula": "YIrB4", "space_group": "I4/mmm", "property": "electric field gradients and quadrupole couplings", "method": {"name": "r²SCAN", "program": "dft", "known_error": "These runs use's own PAW data, which differ from the ground state's."}, "notes": ["The gradients are for atoms at rest. Vzz is the tensor's principal value of largest size. A coupling is the size of eQVzz/h, for the isotope's tabulated quadrupole moment Q (Stone, IAEA, INDC(NDS)-0833, 2021). A site's number counts its element's sites in the structure's order.", "Spin–orbit coupling is left out, which can move the gradients at and beside Ir. In our tests it moved some heavy elements' by next to nothing, and Bi's in Bi₂Se₃ by over half."], "caution": "Some of these results are doubtful; see the notes after them.", "values": {"sites": {"Y1": {"Vzz_1e21_V_per_m2": -5.06, "asymmetry": 0.0}, "Y2": {"Vzz_1e21_V_per_m2": -3.57, "asymmetry": 0.0}, "Ir": {"Vzz_1e21_V_per_m2": 14.2, "asymmetry": 0.11, "Vzz_axis": "along c", "isotope": "191Ir", "quadrupole_coupling_size_MHz": 280, "highest_NQR_line_MHz": 140}, "B1": {"Vzz_1e21_V_per_m2": -1.08, "asymmetry": 0.23, "isotope": "11B", "quadrupole_coupling_size_MHz": 1.06, "highest_NQR_line_MHz": 0.536}, "B2": {"Vzz_1e21_V_per_m2": -1.16, "asymmetry": 0.01, "isotope": "11B", "quadrupole_coupling_size_MHz": 1.14, "highest_NQR_line_MHz": 0.571}}}, "structure": {"cell": {"a": 7.88, "c": 8.489}, "sites": [["Y", "4d", 0, 0.5, 0.25], ["Y", "4e", 0, 0, 0.2817], ["Ir", "8i", 0.2408, 0, 0], ["B", "16l", 0.2356, 0.3923, 0], ["B", "16m", 0.236, 0.236, 0.1511]], "relaxed_in": "r²SCAN", "starting_structure": "a guess, made by putting other elements into another crystal's structure, and relaxing or resizing it with learned potentials"}, "ground_state": {"method": "r²SCAN", "program": "dft", "energy_above_hull_meV_per_atom": 0, "magnetic_order": "none"}, "notes_on_the_results": {"notes": ["At Ir, a coarser mesh of k-points changes the gradient by 5%.", "By Löwdin's projections in the DFT code, Ir's d orbitals hold 7.77 electrons, and dxy + dx²−y² − (dxz + dyz)/2 − dz² is −0.11, with z along the axis of Vzz. These counts move charge from anions to cations, so they compare only between sites with like neighbours, and to about 0.03 electron. A positive imbalance makes Vzz more positive, but uneven p orbitals, which aren't counted, often outweigh it.", "The gradient at Ir is less sure than the known error says.", "At Y1, Y2, B1 and B2, a coarser mesh of k-points may change the gradient by up to a quarter, or by 0.04 × 10²¹ V/m² where it is small."]}, "run_times": {"this_property": ["r²SCAN single point with electric field gradients (24 atoms, 9×9×9 k-mesh): 65 s on 4 vCPUs (Intel Xeon).", "r²SCAN single point with electric field gradients on a coarser k-mesh as a check (24 atoms, 7×7×7 k-mesh): 55 s on 4 vCPUs (Intel Xeon).", "r²SCAN single point (24 atoms, 7×7×7 k-mesh): 10 s on 16 vCPUs (AMD EPYC).", "Together these used 11 vCPU-minutes."]}}